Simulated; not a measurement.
{"series": "N on the C site of 4H-SiC in a stack of SiO₂ on the polar faces of 4H-SiC, by its depth at interface 1, the Si face, (0001), of 4H-SiC under SiO₂", "what_changes": "its depth, and with it the local bonds and strain, and the potential of any built-in field, which in a glass is an accident of this small cell", "about": "These values are gathered from the members' own records, and the series may have further members that aren't given here. A pair of members is compared in the methods that have both. The methods disagree on it if two put it in opposite orders, each by more than any stated margin, and it's otherwise too close to tell if one is within that margin. Signs are counted likewise. A percentage is null where the mean size is within the margin. Agreement between methods doesn't show that they're right.", "quantities": [{"quantity": "the formation energy of charge +1, in eV, with atoms exchanged with their elements and the Fermi level at the valence edge of 4H-SiC", "methods_and_checks": ["Plane-wave PAW DFT, with waves that fade out about a cutoff of 510 eV and end at 561, the one k-point (¼, ¼, ¼) and 0.01 eV of Gaussian smearing. The meta-GGA r²SCAN and the screened hybrid HSE06 each relaxed all the atoms, at a fixed lattice. Each cell is a periodic stack of 200 to 350 atoms or so, and a charge's images are corrected for in a model of layered dielectrics. Each charge has the lowest form that a search found near that site with the charge kept at the defect. Where a level lies outside the stack's gap, one of its charges is only metastable, and may lie several eV over a form that gives its carrier to the bands. A layer's band edges are calculated apart, in the same functional on a k-mesh, and lined up by the potential at its inner atoms. They are the bulk material's, and lack a thin layer's confinement, though a monolayer's are those of the lone sheet. A crystal's have r²SCAN's shift from spin–orbit coupling, which nothing else has, and a glass's lie in the tails of its bands. Against 10 measured levels of dangling bonds at Si and SiC under SiO₂, HSE06 was 0.58 eV off on average (28% of the gap). That failed our check, as it did no better between like cases than predicting no change. On Si its +1/0 levels were on average 0.31 eV too low (28%), and its 0/−1 levels 0.13 eV too high (12%). On SiC those of a C adatom over a second-layer C, which may not be the measured centre, were 2.01 eV too high (62%). On the hollow site, which was tried afterwards, its +1/0 level was 0.43 eV too low (13%), and its 0/−1 level 0.92 eV too high (28%). Against 46 measured levels of main-group defects in bulk crystals, placed in the middle of such stacks' channels, HSE06 gave a value for 43, and was 0.13 eV off on average (7% of the gap). That missed our marks, but beat predicting no change between like cases. Against 24 measured levels of transition metals placed likewise, HSE06 was 0.18 eV off on average (13% of the gap). That passed our check. Against 9 measured levels in insulators, which are less surely assigned, HSE06 gave a value for 7, and was 0.54 eV off on average (8% of the insulator's calculated gap), mostly too low. That missed our marks, but beat predicting no change between like cases. Against 36 measured valence offsets at insulators, HSE06 was 0.73 eV off on average (36% of their size), mostly too low. That missed our marks, but beat predicting no change between like cases. HSE06's isotropic hyperfine couplings were a median of 22% from 9 measured ones. That missed our marks, but beat predicting no change between like cases."], "members": [{"member": "6.4 Å into the 4H-SiC from interface 1, the Si face, (0001), of 4H-SiC under SiO₂ (at C102, which was bonded to four Si)", "HSE06": -2.56, "HISS": -2.96, "r²SCAN": -2.26}, {"member": "3.9 Å into the 4H-SiC from interface 1, the Si face, (0001), of 4H-SiC under SiO₂ (at C125, which was bonded to four Si)", "note": "In a cell of twice the area, charge 0 didn't stay at the defect or gave no result, so it may be bound only by the small cell.", "HSE06": -2.46, "HISS": -2.85, "r²SCAN": -2.16}, {"member": "1.5 Å into the 4H-SiC from interface 1, the Si face, (0001), of 4H-SiC under SiO₂ (at C162, which was bonded to four Si)", "HSE06": -2.43, "HISS": -2.81, "r²SCAN": -2.15}], "agreement": {"margin": 0.05, "all methods": {"on_each_member's_sign": {"agree": 3, "disagree": 0}, "on_each_pair's_order": {"agree": 2, "disagree": 0, "too_close_to_tell": 1}}, "HISS against HSE06": {"on_each_member's_sign": {"agree": 3, "disagree": 0}, "on_each_pair's_order": {"agree": 2, "disagree": 0, "too_close_to_tell": 1}, "mean_difference": -0.39, "mean_absolute_difference_as_percent_of_the_mean_size": 15.7, "mean_absolute_difference_in_changes_between_members_as_percent_of_their_mean_size": 15.4}, "r²SCAN against HSE06": {"on_each_member's_sign": {"agree": 3, "disagree": 0}, "on_each_pair's_order": {"agree": 2, "disagree": 0, "too_close_to_tell": 1}, "mean_difference": 0.293, "mean_absolute_difference_as_percent_of_the_mean_size": 11.8, "mean_absolute_difference_in_changes_between_members_as_percent_of_their_mean_size": 15.4}}}, {"quantity": "the level +1/0, in eV over the valence edge of 4H-SiC", "methods_and_checks": ["Plane-wave PAW DFT, with waves that fade out about a cutoff of 510 eV and end at 561, the one k-point (¼, ¼, ¼) and 0.01 eV of Gaussian smearing. The meta-GGA r²SCAN and the screened hybrid HSE06 each relaxed all the atoms, at a fixed lattice. Each cell is a periodic stack of 200 to 350 atoms or so, and a charge's images are corrected for in a model of layered dielectrics. Each charge has the lowest form that a search found near that site with the charge kept at the defect. Where a level lies outside the stack's gap, one of its charges is only metastable, and may lie several eV over a form that gives its carrier to the bands. A layer's band edges are calculated apart, in the same functional on a k-mesh, and lined up by the potential at its inner atoms. They are the bulk material's, and lack a thin layer's confinement, though a monolayer's are those of the lone sheet. A crystal's have r²SCAN's shift from spin–orbit coupling, which nothing else has, and a glass's lie in the tails of its bands. Against 10 measured levels of dangling bonds at Si and SiC under SiO₂, HSE06 was 0.58 eV off on average (28% of the gap). That failed our check, as it did no better between like cases than predicting no change. On Si its +1/0 levels were on average 0.31 eV too low (28%), and its 0/−1 levels 0.13 eV too high (12%). On SiC those of a C adatom over a second-layer C, which may not be the measured centre, were 2.01 eV too high (62%). On the hollow site, which was tried afterwards, its +1/0 level was 0.43 eV too low (13%), and its 0/−1 level 0.92 eV too high (28%). Against 46 measured levels of main-group defects in bulk crystals, placed in the middle of such stacks' channels, HSE06 gave a value for 43, and was 0.13 eV off on average (7% of the gap). That missed our marks, but beat predicting no change between like cases. Against 24 measured levels of transition metals placed likewise, HSE06 was 0.18 eV off on average (13% of the gap). That passed our check. Against 9 measured levels in insulators, which are less surely assigned, HSE06 gave a value for 7, and was 0.54 eV off on average (8% of the insulator's calculated gap), mostly too low. That missed our marks, but beat predicting no change between like cases. Against 36 measured valence offsets at insulators, HSE06 was 0.73 eV off on average (36% of their size), mostly too low. That missed our marks, but beat predicting no change between like cases. HSE06's isotropic hyperfine couplings were a median of 22% from 9 measured ones. That missed our marks, but beat predicting no change between like cases."], "members": [{"member": "3.9 Å into the 4H-SiC from interface 1, the Si face, (0001), of 4H-SiC under SiO₂ (at C125, which was bonded to four Si)", "note": "In HSE06 these two charges are never the lowest together. In a cell of twice the area, charge 0 didn't stay at the defect or gave no result, so it may be bound only by the small cell.", "HSE06": 3.29, "HISS": 3.73, "TASK": 3.15, "r²SCAN": 2.81}, {"member": "1.5 Å into the 4H-SiC from interface 1, the Si face, (0001), of 4H-SiC under SiO₂ (at C162, which was bonded to four Si)", "HSE06": 3.09, "HISS": 3.4, "TASK": 2.86}], "agreement": {"margin": 0.05, "HISS against HSE06": {"on_each_member's_sign": {"agree": 2, "disagree": 0}, "on_each_pair's_order": {"agree": 1, "disagree": 0}, "mean_difference": 0.375, "mean_absolute_difference_as_percent_of_the_mean_size": 11.8, "mean_absolute_difference_in_changes_between_members_as_percent_of_their_mean_size": 65.0}, "TASK against HSE06": {"on_each_member's_sign": {"agree": 2, "disagree": 0}, "on_each_pair's_order": {"agree": 1, "disagree": 0}, "mean_difference": -0.185, "mean_absolute_difference_as_percent_of_the_mean_size": 5.8, "mean_absolute_difference_in_changes_between_members_as_percent_of_their_mean_size": 45.0}}}, {"quantity": "the level 0/−1, in eV over the valence edge of 4H-SiC", "methods_and_checks": ["Plane-wave PAW DFT, with waves that fade out about a cutoff of 510 eV and end at 561, the one k-point (¼, ¼, ¼) and 0.01 eV of Gaussian smearing. The meta-GGA r²SCAN and the screened hybrid HSE06 each relaxed all the atoms, at a fixed lattice. Each cell is a periodic stack of 200 to 350 atoms or so, and a charge's images are corrected for in a model of layered dielectrics. Each charge has the lowest form that a search found near that site with the charge kept at the defect. Where a level lies outside the stack's gap, one of its charges is only metastable, and may lie several eV over a form that gives its carrier to the bands. A layer's band edges are calculated apart, in the same functional on a k-mesh, and lined up by the potential at its inner atoms. They are the bulk material's, and lack a thin layer's confinement, though a monolayer's are those of the lone sheet. A crystal's have r²SCAN's shift from spin–orbit coupling, which nothing else has, and a glass's lie in the tails of its bands. Against 10 measured levels of dangling bonds at Si and SiC under SiO₂, HSE06 was 0.58 eV off on average (28% of the gap). That failed our check, as it did no better between like cases than predicting no change. On Si its +1/0 levels were on average 0.31 eV too low (28%), and its 0/−1 levels 0.13 eV too high (12%). On SiC those of a C adatom over a second-layer C, which may not be the measured centre, were 2.01 eV too high (62%). On the hollow site, which was tried afterwards, its +1/0 level was 0.43 eV too low (13%), and its 0/−1 level 0.92 eV too high (28%). Against 46 measured levels of main-group defects in bulk crystals, placed in the middle of such stacks' channels, HSE06 gave a value for 43, and was 0.13 eV off on average (7% of the gap). That missed our marks, but beat predicting no change between like cases. Against 24 measured levels of transition metals placed likewise, HSE06 was 0.18 eV off on average (13% of the gap). That passed our check. Against 9 measured levels in insulators, which are less surely assigned, HSE06 gave a value for 7, and was 0.54 eV off on average (8% of the insulator's calculated gap), mostly too low. That missed our marks, but beat predicting no change between like cases. Against 36 measured valence offsets at insulators, HSE06 was 0.73 eV off on average (36% of their size), mostly too low. That missed our marks, but beat predicting no change between like cases. HSE06's isotropic hyperfine couplings were a median of 22% from 9 measured ones. That missed our marks, but beat predicting no change between like cases."], "members": [{"member": "3.9 Å into the 4H-SiC from interface 1, the Si face, (0001), of 4H-SiC under SiO₂ (at C125, which was bonded to four Si)", "note": "In HSE06 these two charges are never the lowest together. In a cell of twice the area, charge 0 didn't stay at the defect or gave no result, so it may be bound only by the small cell.", "HSE06": 3.08, "HISS": 3.49, "TASK": 2.61, "r²SCAN": 2.65}, {"member": "1.5 Å into the 4H-SiC from interface 1, the Si face, (0001), of 4H-SiC under SiO₂ (at C162, which was bonded to four Si)", "HSE06": 3.43, "HISS": 3.92, "TASK": 3.39}], "agreement": {"margin": 0.05, "HISS against HSE06": {"on_each_member's_sign": {"agree": 2, "disagree": 0}, "on_each_pair's_order": {"agree": 1, "disagree": 0}, "mean_difference": 0.45, "mean_absolute_difference_as_percent_of_the_mean_size": 13.8, "mean_absolute_difference_in_changes_between_members_as_percent_of_their_mean_size": 22.9}, "TASK against HSE06": {"on_each_member's_sign": {"agree": 2, "disagree": 0}, "on_each_pair's_order": {"agree": 1, "disagree": 0}, "mean_difference": -0.255, "mean_absolute_difference_as_percent_of_the_mean_size": 7.8, "mean_absolute_difference_in_changes_between_members_as_percent_of_their_mean_size": 122.9}}}, {"quantity": "the formation energy of charge 0, in eV, with atoms exchanged with their elements", "methods_and_checks": ["Plane-wave PAW DFT, with waves that fade out about a cutoff of 510 eV and end at 561, the one k-point (¼, ¼, ¼) and 0.01 eV of Gaussian smearing. The meta-GGA r²SCAN and the screened hybrid HSE06 each relaxed all the atoms, at a fixed lattice. Each cell is a periodic stack of 200 to 350 atoms or so, and a charge's images are corrected for in a model of layered dielectrics. Each charge has the lowest form that a search found near that site with the charge kept at the defect. Where a level lies outside the stack's gap, one of its charges is only metastable, and may lie several eV over a form that gives its carrier to the bands. A layer's band edges are calculated apart, in the same functional on a k-mesh, and lined up by the potential at its inner atoms. They are the bulk material's, and lack a thin layer's confinement, though a monolayer's are those of the lone sheet. A crystal's have r²SCAN's shift from spin–orbit coupling, which nothing else has, and a glass's lie in the tails of its bands. Against 10 measured levels of dangling bonds at Si and SiC under SiO₂, HSE06 was 0.58 eV off on average (28% of the gap). That failed our check, as it did no better between like cases than predicting no change. On Si its +1/0 levels were on average 0.31 eV too low (28%), and its 0/−1 levels 0.13 eV too high (12%). On SiC those of a C adatom over a second-layer C, which may not be the measured centre, were 2.01 eV too high (62%). On the hollow site, which was tried afterwards, its +1/0 level was 0.43 eV too low (13%), and its 0/−1 level 0.92 eV too high (28%). Against 46 measured levels of main-group defects in bulk crystals, placed in the middle of such stacks' channels, HSE06 gave a value for 43, and was 0.13 eV off on average (7% of the gap). That missed our marks, but beat predicting no change between like cases. Against 24 measured levels of transition metals placed likewise, HSE06 was 0.18 eV off on average (13% of the gap). That passed our check. Against 9 measured levels in insulators, which are less surely assigned, HSE06 gave a value for 7, and was 0.54 eV off on average (8% of the insulator's calculated gap), mostly too low. That missed our marks, but beat predicting no change between like cases. Against 36 measured valence offsets at insulators, HSE06 was 0.73 eV off on average (36% of their size), mostly too low. That missed our marks, but beat predicting no change between like cases. HSE06's isotropic hyperfine couplings were a median of 22% from 9 measured ones. That missed our marks, but beat predicting no change between like cases."], "members": [{"member": "3.9 Å into the 4H-SiC from interface 1, the Si face, (0001), of 4H-SiC under SiO₂ (at C125, which was bonded to four Si)", "note": "In a cell of twice the area, charge 0 didn't stay at the defect or gave no result, so it may be bound only by the small cell.", "HSE06": 0.82, "HISS": 0.88, "r²SCAN": 0.65}, {"member": "1.5 Å into the 4H-SiC from interface 1, the Si face, (0001), of 4H-SiC under SiO₂ (at C162, which was bonded to four Si)", "HSE06": 0.66, "HISS": 0.6}], "agreement": {"margin": 0.05, "all methods": {"on_each_member's_sign": {"agree": 2, "disagree": 0}, "on_each_pair's_order": {"agree": 1, "disagree": 0}}, "HISS against HSE06": {"on_each_member's_sign": {"agree": 2, "disagree": 0}, "on_each_pair's_order": {"agree": 1, "disagree": 0}, "mean_difference": 0.0, "mean_absolute_difference_as_percent_of_the_mean_size": 8.1, "mean_absolute_difference_in_changes_between_members_as_percent_of_their_mean_size": 75.0}}}, {"quantity": "the formation energy of charge −1, in eV, with atoms exchanged with their elements and the Fermi level at the valence edge of 4H-SiC", "methods_and_checks": ["Plane-wave PAW DFT, with waves that fade out about a cutoff of 510 eV and end at 561, the one k-point (¼, ¼, ¼) and 0.01 eV of Gaussian smearing. The meta-GGA r²SCAN and the screened hybrid HSE06 each relaxed all the atoms, at a fixed lattice. Each cell is a periodic stack of 200 to 350 atoms or so, and a charge's images are corrected for in a model of layered dielectrics. Each charge has the lowest form that a search found near that site with the charge kept at the defect. Where a level lies outside the stack's gap, one of its charges is only metastable, and may lie several eV over a form that gives its carrier to the bands. A layer's band edges are calculated apart, in the same functional on a k-mesh, and lined up by the potential at its inner atoms. They are the bulk material's, and lack a thin layer's confinement, though a monolayer's are those of the lone sheet. A crystal's have r²SCAN's shift from spin–orbit coupling, which nothing else has, and a glass's lie in the tails of its bands. Against 10 measured levels of dangling bonds at Si and SiC under SiO₂, HSE06 was 0.58 eV off on average (28% of the gap). That failed our check, as it did no better between like cases than predicting no change. On Si its +1/0 levels were on average 0.31 eV too low (28%), and its 0/−1 levels 0.13 eV too high (12%). On SiC those of a C adatom over a second-layer C, which may not be the measured centre, were 2.01 eV too high (62%). On the hollow site, which was tried afterwards, its +1/0 level was 0.43 eV too low (13%), and its 0/−1 level 0.92 eV too high (28%). Against 46 measured levels of main-group defects in bulk crystals, placed in the middle of such stacks' channels, HSE06 gave a value for 43, and was 0.13 eV off on average (7% of the gap). That missed our marks, but beat predicting no change between like cases. Against 24 measured levels of transition metals placed likewise, HSE06 was 0.18 eV off on average (13% of the gap). That passed our check. Against 9 measured levels in insulators, which are less surely assigned, HSE06 gave a value for 7, and was 0.54 eV off on average (8% of the insulator's calculated gap), mostly too low. That missed our marks, but beat predicting no change between like cases. Against 36 measured valence offsets at insulators, HSE06 was 0.73 eV off on average (36% of their size), mostly too low. That missed our marks, but beat predicting no change between like cases. HSE06's isotropic hyperfine couplings were a median of 22% from 9 measured ones. That missed our marks, but beat predicting no change between like cases."], "members": [{"member": "3.9 Å into the 4H-SiC from interface 1, the Si face, (0001), of 4H-SiC under SiO₂ (at C125, which was bonded to four Si)", "note": "In a cell of twice the area, charge 0 didn't stay at the defect or gave no result, so it may be bound only by the small cell.", "HSE06": 3.91, "HISS": 4.36, "r²SCAN": 3.3}, {"member": "1.5 Å into the 4H-SiC from interface 1, the Si face, (0001), of 4H-SiC under SiO₂ (at C162, which was bonded to four Si)", "HSE06": 4.08, "HISS": 4.52}], "agreement": {"margin": 0.05, "all methods": {"on_each_member's_sign": {"agree": 2, "disagree": 0}, "on_each_pair's_order": {"agree": 1, "disagree": 0}}, "HISS against HSE06": {"on_each_member's_sign": {"agree": 2, "disagree": 0}, "on_each_pair's_order": {"agree": 1, "disagree": 0}, "mean_difference": 0.445, "mean_absolute_difference_as_percent_of_the_mean_size": 11.1, "mean_absolute_difference_in_changes_between_members_as_percent_of_their_mean_size": 5.9}}}]}